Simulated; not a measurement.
{"formula": "Ca2CrNbO6", "space_group": "P2_1/c", "property": "quasiparticle band gap", "method": {"name": "G₀W₀ from r²SCAN, without phonons or spin–orbit coupling, but for the values that name the coupling", "program": "VASP 6.6.1", "known_error": "In our tests on 16 magnetic insulators of 3d metals, G₀W₀ from r²SCAN missed the measured gap, mostly an optical one, by 0.35 eV on average and by 1.1 at worst, and was usually too narrow."}, "notes": ["The d orbitals of Cr are filled as in the ground state, but neither r²SCAN nor G₀W₀ has a U.", "Excitations within a partly filled d shell can absorb light far below this gap.", "VASP gives the quasiparticle levels, in the ground state's magnetic order, and our own scripts extrapolate them in k-points and basis and interpolate them between k-points.", "Coordinates of k are in the reciprocal axes of the conventional cell.", "The remaining notes are on the crystal's structure and ground state.", "r²SCAN+U can choose the wrong magnetic order, or give one to a crystal that really has none."], "values": {"band_gap_eV": 3.05, "gap_type": "indirect", "valence_top_at": "zone-boundary point k = (0.5, 0.5, 0)", "conduction_bottom_at": "Γ", "least_direct_gap_eV": 3.19, "least_direct_gap_at": "zone-boundary point k = (0.5, 0.5, −0.5)", "numerical_error_eV": 0.08, "band_gap_with_spin_orbit_eV": 3.05, "band_gap_in_r²SCAN_eV": 2.02, "quasiparticle_weight_at_valence_top": 0.71, "quasiparticle_weight_at_conduction_bottom": 0.76}, "structure": {"cell": {"a": 5.403, "b": 5.518, "c": 9.39, "beta": 124.93}, "sites": [["Ca", "4e", 0.2382, 0.0462, 0.7486], ["Cr", "2a", 0, 0, 0], ["Nb", "2d", 0.5, 0, 0.5], ["O", "4e", 0.1634, 0.2069, 0.4573], ["O", "4e", 0.2494, 0.7084, 0.4551], ["O", "4e", 0.3339, 0.0234, 0.25]], "relaxed_in": "r²SCAN+U (U = 1 eV on Cr)", "starting_structure": "a calculated one from the Open Quantum Materials Database"}, "ground_state": {"method": "r²SCAN+U", "program": "our DFT code", "energy_above_hull_meV_per_atom": 0, "band_gap_eV": 2.46, "magnetic_order": "antiferromagnetic"}, "notes_on_the_results": {"notes": ["By their charge within the atoms' spheres, the states at the top are 63% Cr d and 26% O p, and those at the bottom 41% Nb d and 28% Cr d. In these runs r²SCAN's own gap is 2.02 eV. The electrons' permittivity ε∞, in the RPA on r²SCAN's orbitals, is 5.3 on the finest mesh. The quasiparticles' weights Z are 0.71 at the top and 0.76 at the bottom.", "Convergence: meshes of 4 and 8 k-points, with the screening and the empty bands cut off at 100 eV, put the two edge states 3.18 eV apart. Extrapolating the mesh changes that by 0.00 eV, and extrapolating the basis by −0.13 eV. These steps are numerical, and only their sum is G₀W₀'s gap. The basis's effect was found on a coarse mesh, with cutoffs of up to 360 eV, and carried to these states by a fit on their orbitals. The gap's numerical error is about ±0.08 eV, mostly from the basis.", "With spin–orbit coupling and the spins along c, the gap is 3.05 eV. The shifts are those of like states in self-consistent r²SCAN+U, at the edges' k-points and others near them in energy. That run has a U of 4 eV, starts from the collinear filling of the d orbitals, and tries no other."]}, "run_times": {"this_property": ["Our DFT code, r²SCAN+U single point with band energies (20 atoms, 200 k-points, bands at 1 k-point, spin-polarised): 33 s on 16 vCPUs (Intel Xeon)."]}}